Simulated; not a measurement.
{"formula": "C11H14BrKN4O2Pt", "space_group": "C2/m", "property": "relaxed structure and formation energy", "method": {"name": "r²SCAN+rVV10", "program": "dft", "known_error": "On molecular and organic crystals with hydrogen in our tests, none with a Hubbard U, it put 14 formation energies 0.1 eV per atom below their measured enthalpies, and made volumes 5% too small, on average. Its competing phases and elements may have used any of our builds. Put on one zero, their energies agreed within 0.13 meV per atom in nine of ten, but about one magnetic run in fifty ended in another state."}, "notes": ["The values with spin–orbit coupling rest on a further run, with no atom moved. All the others leave it out.", "The hull is built from a list of measured and predicted phases of these elements, in the same method. Most of those were relaxed by a learned potential and then loosely by DFT, which in a few left the potential's cell as it was.", "In our tests the cohesive energies of 22 transition metals missed by 0.4 eV per atom on average, and a compound carries its elements' errors in proportion.", "The formation energy leaves out zero-point energy, which matters with so much hydrogen.", "An organic compound can lie far above the hull and still keep, since its bonds change only over high barriers.", "The groups are judged by their atoms' distances, and leave out bonds to metals.", "A label such as C1 counts that element's sites, in the structure's order.", "Our list of phases has no other structure of this formula, so none was compared.", "In our tests on compounds of Rh, Ir, Pd, Pt or Au with oxygen or a halogen, the gap in r²SCAN+rVV10 was typically 30 to 50% narrower than HSE06's, which may itself be too wide."], "caution": "Some of these results are doubtful; see the notes after them.", "structure": {"cell": {"a": 10.271, "b": 17.853, "c": 8.005, "beta": 101.63}, "sites": [["K", "4i", 0.0079, 0, 0.2972], ["Pt", "4i", 0.3159, 0, 0.6512], ["C", "4i", 0.345, 0, 0.217], ["C", "8j", 0.0388, 0.3124, 0.8152], ["C", "8j", 0.0539, 0.4245, 0.2632], ["C", "8j", 0.138, 0.3638, 0.8409], ["C", "8j", 0.2061, 0.151, 0.5506], ["C", "8j", 0.2116, 0.3193, 0.2826], ["O", "8j", 0.1704, 0.0759, 0.5561], ["N", "8j", 0.0776, 0.3506, 0.2477], ["N", "8j", 0.0791, 0.4325, 0.7945], ["H", "4i", 0.2585, 0, 0.112], ["H", "4i", 0.3127, 0, 0.3403], ["H", "8j", 0.0393, 0.253, 0.8414], ["H", "8j", 0.1154, 0.1855, 0.5212], ["H", "8j", 0.2016, 0.2585, 0.2869], ["H", "8j", 0.2441, 0.3588, 0.8873], ["H", "8j", 0.2373, 0.3387, 0.5508], ["H", "8j", 0.2391, 0.1661, 0.8222], ["Br", "4g", 0, 0.1234, 0]], "relaxed_in": "r²SCAN+rVV10", "before_relaxation": {"source": "a measured one from the Crystallography Open Database", "space_group": "C2/m", "cell": {"a": 10.441, "b": 17.943, "c": 8.157, "beta": 103.6}, "sites": [["K", "4i", 0.004, 0, 0.2958], ["Pt", "4i", 0.3153, 0, 0.6493], ["C", "4i", 0.3479, 0, 0.2199], ["C", "8j", 0.0384, 0.3139, 0.8162], ["C", "8j", 0.0551, 0.4244, 0.2651], ["C", "8j", 0.1367, 0.3642, 0.8406], ["C", "8j", 0.205, 0.1493, 0.5512], ["C", "8j", 0.2116, 0.3205, 0.2831], ["O", "8j", 0.1697, 0.0751, 0.5567], ["N", "8j", 0.0776, 0.3523, 0.248], ["N", "8j", 0.0779, 0.4329, 0.7929], ["H", "4i", 0.2662, 0, 0.1291], ["H", "4i", 0.3223, 0, 0.3293], ["H", "8j", 0.0469, 0.2619, 0.8386], ["H", "8j", 0.1237, 0.1796, 0.5183], ["H", "8j", 0.2064, 0.2655, 0.2896], ["H", "8j", 0.2281, 0.3547, 0.8821], ["H", "8j", 0.2454, 0.3445, 0.5375], ["H", "8j", 0.2463, 0.1668, 0.81], ["Br", "4g", 0, 0.1232, 0]]}}, "values": {"formation_energy_eV_per_atom": -0.239, "energy_above_hull_meV_per_atom": 220, "cohesive_energy_eV_per_atom": 4.68, "band_gap_eV": 2.95, "gap_is_direct": false, "least_direct_gap_eV": 2.98, "density_g_per_cm3": 2.53, "volume_Å3_per_atom": 10.57, "magnetic_order": "none", "formation_energy_with_spin_orbit_eV_per_atom": -0.238, "band_gap_with_spin_orbit_eV": 2.85, "least_direct_gap_with_spin_orbit_eV": 2.89, "covalent_groups_of_non_metals_per_formula_unit": {"C11H14N4O2": 1}, "dimensions_of_bonding": 1, "is_polar": false, "nearest_neighbours_Å": {"C–H": 1.08, "C–N": 1.35, "C–O": 1.39, "Pt–C": 1.93, "H–Br": 2.62, "K–O": 2.73}, "neighbours": {"K": "4 O (2 at 2.73 and 2 at 2.74 Å) and 2 Br at 3.23 Å [distorted KO₄Br₂ trigonal prism]", "Pt": "2 C at 1.93 Å and 2 O at 2.05 Å [PtC₂O₂, flat, with angles of 83, 89, 94 and 177°]", "C1": "2 H at 1.09 and 1.10 Å (110° apart) and 2 N at 1.45 Å (N–C–N 113°)", "C2 and C4": "1 H at 1.08 Å, 1 C at 1.36 Å and 1 N at 1.38 to 1.39 Å (C–C–N 107°)", "C3": "2 N at 1.35 and 1.36 Å (105° apart) and 1 Pt at 1.93 Å", "C5": "2 H at 1.10 Å (107° apart), 1 O at 1.39 Å and 1 C at 1.52 Å (O–C–C 114°)", "C6": "2 H at 1.09 and 1.10 Å (109° apart), 1 N at 1.46 Å and 1 C at 1.52 Å (N–C–C 112°)", "O": "1 C at 1.39 Å, 1 Pt at 2.05 Å (C–O–Pt 118°) and 2 K at 2.73 and 2.74 Å", "N1 and N2": "3 C at 1.35 to 1.46 Å", "H1, H2, H3, H4, H5, H6, H7 and H8": "1 C at 1.08 to 1.10 Å", "Br": "2 H at 2.62 Å (bonded to other atoms) and 2 K at 3.23 Å (K–Br–K 94°)"}, "shortest_distances_of_other_pairs_Å": {"K–K": 3.28, "K–Pt": 3.43}, "lowest_mixture_of_other_formulas": [{"formula": "C", "share_of_atoms": 0.309}, {"formula": "NH3", "space_group": "P2_13", "share_of_atoms": 0.235, "formation_energy_eV_per_atom": -0.365, "structure_is_from": "the Materials Project"}, {"formula": "NH3·H2O", "space_group": "Pbca", "share_of_atoms": 0.206, "formation_energy_eV_per_atom": -0.675}, {"formula": "NH4CH2O2N", "space_group": "Ibam", "share_of_atoms": 0.162, "formation_energy_eV_per_atom": -0.731, "structure_is_from": "the Materials Project"}, {"formula": "KBr", "space_group": "Fm-3m", "share_of_atoms": 0.059, "formation_energy_eV_per_atom": -1.979, "structure_is_from": "the Materials Project"}, {"formula": "Pt", "share_of_atoms": 0.029}], "energy_above_that_mixture_meV_per_atom": 220}, "measured": ["Measured at 198 K: a = 10.441 Å, b = 17.943 Å, c = 8.157 Å and β = 103.60° (Meyer et al., Organometallics, 2011; COD 4064402). The relaxed volume is 3.2% smaller. In the measured cell, the relaxed fractional coordinates put every atom but H within 0.04 Å of its measured place, and every H within 0.19 Å. A measured place of H is often rough, above all where it was found with X-rays, which hardly see H and put it too near the atom that it is bonded to."], "notes_on_the_results": {"notes": ["DFT reaches this structure both by itself and after a learned potential has taken the relaxation's first steps. No distortion of lower symmetry was looked for, except any that an order of spins or orbitals brings, so the crystal may be unstable against one.", "In a separate calculation of its elastic constants at 0 K, a strain lowered the structure's energy, so it came out mechanically unstable. These values are for it undistorted.", "The strongest bonds, judged by their lengths, form chains, and the shortest contact between those is H–H at 2.18 Å. Between atoms other than H it is C–C at 3.22 Å.", "The formation energy is relative to bcc K, fcc Pt, graphite, O₂ molecules, N₂ molecules, H₂ molecules and solid Br₂.", "No moments survive from a start with parallel spins.", "The band gap is indirect, from the zone-boundary point k = (0, 0, 0.5) to the zone-boundary point k = (0.5, 0.5, −0.5). The least direct gap lies at the zone-boundary point k = (0, 0, 0.5). Here k is in the reciprocal axes of the conventional cell."]}, "run_times": {"relaxation_and_ground_state": ["The learned potential PET-MAD, first guess at the structure, which DFT may not use (68 atoms): 39 s on 4 vCPUs (Intel Xeon).", "r²SCAN+rVV10 single point, 3 runs (68 atoms): from 9 s (12 k-points) to 18 s (16 k-points, spin-polarised) on 16 vCPUs (AMD EPYC), summing to 45 s.", "r²SCAN+rVV10 relaxation, 5 runs (68 atoms): from 14 s (16 k-points, 2 steps) to 47 s (18 k-points, 14 steps) on 16 vCPUs (AMD EPYC), summing to 2.2 min.", "r²SCAN+rVV10 single point with band energies, 3 runs (68 atoms, 16 k-points): from 16 s (bands at 20 k-points) to 25 s (bands at 50 k-points) on 16 vCPUs (AMD EPYC), summing to 65 s.", "r²SCAN+rVV10+SOC single point with band energies (68 atoms, 12 k-points, bands at 9 k-points): 25 s on 16 vCPUs (AMD EPYC).", "Together these used 75 vCPU-minutes."]}}